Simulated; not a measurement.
{"formula": "C14H6Br2O2", "space_group": "P-1", "property": "spin–orbit splittings at the band edges", "method": {"name": "r²SCAN with spin–orbit coupling", "program": "dft", "known_error": "In our tests on 11 semiconductors with no atom heavier than tellurium, r²SCAN's split-off energies were typically 5% under the measured ones (in Carrier and Wei, arXiv:cond-mat/0403409), while its gaps are usually too narrow, and its spin splittings have had only one test against measurement (Sakano et al., arXiv:1205.3005)."}, "notes": ["The bands, and so the gap, were made self-consistent with spin–orbit coupling, with no atom moved.", "The crystal has an inversion, which with time reversal keeps every level twofold, so no band's spins are split.", "Coordinates of k are in the reciprocal axes of the conventional cell."], "caution": "The crystal's structure or ground state is in some doubt; see the notes after the results.", "structure": {"cell": {"a": 7.148, "b": 7.908, "c": 11.224, "alpha": 73.75, "beta": 76.39, "gamma": 64.57}, "sites": [["C", "2i", 0.1835, 0.2668, 0.2911], ["C", "2i", 0.1967, 0.3755, 0.3646], ["C", "2i", 0.2048, 0.0795, 0.339], ["C", "2i", 0.2261, 0.296, 0.489], ["C", "2i", 0.235, 0.9999, 0.4645], ["C", "2i", 0.2408, 0.1087, 0.5427], ["C", "2i", 0.2511, 0.1393, 0.7563], ["C", "2i", 0.2594, 0.7992, 0.5117], ["C", "2i", 0.2677, 0.0638, 0.8824], ["C", "2i", 0.2591, 0.0284, 0.6762], ["C", "2i", 0.2843, 0.8365, 0.7279], ["C", "2i", 0.2942, 0.8741, 0.9307], ["C", "2i", 0.2946, 0.7104, 0.6498], ["C", "2i", 0.3024, 0.7595, 0.855], ["H", "2i", 0.1852, 0.521, 0.3263], ["H", "2i", 0.1999, -0.0078, 0.2818], ["H", "2i", 0.2375, 0.3852, 0.5425], ["H", "2i", 0.2342, 0.2866, 0.7218], ["H", "2i", 0.2618, 0.1521, 0.9426], ["H", "2i", 0.3257, 0.6108, 0.8908], ["O", "2i", 0.2535, 0.7013, 0.4474], ["O", "2i", 0.3269, 0.5418, 0.6888], ["Br", "2i", 0.1364, 0.3773, 0.1224], ["Br", "2i", 0.3301, 0.7711, 0.1019]], "relaxed_in": "r²SCAN+rVV10", "starting_structure": "a measured one from the Crystallography Open Database"}, "values": {"r²SCAN_gap_without_the_coupling_eV": 1.44, "r²SCAN_gap_with_the_coupling_eV": 1.44, "valence_top_at": "near k = (0.04, −0.46, 0.08)", "conduction_bottom_at": "zone-boundary point k = (0, 0.5, 0.5)", "valence_spin_splitting_meV": 0, "valence_spin_splitting_coefficient_α_eV_Å": 0, "conduction_spin_splitting_meV": 0, "conduction_spin_splitting_coefficient_α_eV_Å": 0}, "ground_state": {"method": "r²SCAN+rVV10", "program": "dft", "energy_above_hull_meV_per_atom": 282, "magnetic_order": "none"}, "notes_on_the_results": {"notes": ["Without the coupling, neither edge is a threefold level that lies clear of the other bands, so no split-off energy is given.", "The remaining notes are on the crystal's structure and ground state.", "In our tests on crystals of molecules, so narrow a gap in r²SCAN+rVV10 was typically 25 to 40% narrower than HSE06's, which may itself be too narrow."]}, "run_times": {"this_property": ["r²SCAN single point, 2 runs (48 atoms): 15 s (18 k-points) and 28 s (90 k-points) on 16 vCPUs (Intel Xeon).", "r²SCAN single point with band energies, 2 runs (48 atoms, 18 k-points): 17 s (bands at 53 k-points) and 23 s (bands at 90 k-points) on 16 vCPUs.", "r²SCAN+SOC single point with band energies (48 atoms, 18 k-points, with a search for the band edges over many further k-points): 32 s on 16 vCPUs (Intel Xeon).", "Together these used 31 vCPU-minutes."]}}